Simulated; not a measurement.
{"formula": "KEuGeS4", "space_group": "P2_1", "property": "the optical frequencies, with the atoms that move in each", "method": {"name": "lattice dynamics at Γ, starting from the crystal as relaxed in BEEF-vdW", "program": "VASP 6.6.1", "run_in": "BEEF-vdW", "as_run": ["VASP calculated the vibrations at Γ from displacements in BEEF-vdW, for the relaxed crystal, in its magnetic order."], "in_general": "The harmonic frequencies at the zone centre of the primitive cell are calculated in the ground state's own method and magnetic order, for a metal or an insulator. They leave out the longitudinal shift, anharmonicity and the rest of the zone, so they can't show that a crystal is stable. Against 15 or more crystals' measurements, r²SCAN's and HSE06's highest frequency was typically 2 or 3% off, more if soft. Our DFT code gives the force constants, or VASP the forces on displaced atoms, from which our own scripts take them. The scripts impose the crystal's symmetry and the acoustic sum rule, and find the modes.", "caveats": ["The ground state's runs didn't search the filling of the open d or f shell, so a state of lower energy, perhaps with a gap, may have been missed."]}, "notes": ["VASP calculated the vibrations at Γ from displacements in BEEF-vdW, for the relaxed crystal, in its magnetic order."], "structure": {"cell": {"a": 6.825, "b": 6.76, "c": 8.817, "beta": 107.48}, "sites": [["K", "2a", 0.2315, 0, 0.4356], ["Eu", "2a", 0.2678, 0.972, 0.9436], ["Ge", "2a", 0.2754, 0.5161, 0.1816], ["S", "2a", 0.0753, 0.5702, 0.9329], ["S", "2a", 0.0805, 0.5201, 0.3414], ["S", "2a", 0.4817, 0.2514, 0.7711], ["S", "2a", 0.4744, 0.2466, 0.2105]], "relaxed_in": "BEEF-vdW", "starting_structure": "a measured one from the Crystallography Open Database"}, "values": {"lowest_optical_vibration_at_Γ_in_cm⁻¹": 62, "highest_vibration_at_Γ_without_the_longitudinal_shift_in_cm⁻¹": 383}, "notes_on_the_results": {"notes": ["Optical vibrations at Γ in cm⁻¹, each with the element that has the largest share of its kinetic energy: 62 (51% Eu), 62 (75% K), 64 (62% K), 67 (61% Eu), 68 (59% Eu), 71 (58% K), 72 (33% Eu), 82 (42% S), 94 (40% K), 94 (43% K), 101 (44% Eu), 104 (78% S), 104 (75% S), 107 (42% K), 113 (52% K), 114 (37% K), 118 (38% S), 123 (83% S), 128 (58% S), 145 (89% S), 154 (94% S), 161 (86% S), 171 (87% S), 177 (91% S), 183 (89% S), 199 (88% S), 201 (83% S), 202 (90% S), 203 (81% S), 215 (91% S), 217 (95% S), 345 (86% S), 345 (80% S), 350 (82% S), 350 (88% S), 362 (68% S), 364 (69% S), 380 (68% S), 383 (68% S).", "Each element's frequency in cm⁻¹, if one of its atoms moved in every primitive cell, all in step, with the other atoms held, as a root mean square over sites and directions: K 88, Eu 89, Ge 227 and S 226. The root mean square of all the frequencies at Γ, with the three acoustic ones as zero, is 197 cm⁻¹."]}, "run_times": {"this_calculation": ["VASP, BEEF-vdW forces in one displaced cell for Γ phonons, 42 runs (14 atoms, 240 k-points, spin-polarised): 26 min to 1.7 h each on 16 vCPUs, summing to 36 h."]}}